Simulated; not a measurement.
{"formula": "Na2CrNpO6", "space_group": "P2_1/c", "property": "relaxed structure and formation energy", "method": {"name": "r²SCAN+U (U = 1 eV on Cr and 1 eV on Np)", "program": "dft", "known_error": "On 18 oxides and halides of Np and Pu in our tests, each left out of the fit of its elements' energies, it missed measured formation enthalpies by 0.04 eV per atom on average, but, partly against estimated enthalpies, it put some halides 0.05 to 0.27 too low."}, "notes": ["A learned potential took the relaxation's first steps, and DFT finished it. No distortion of lower symmetry was looked for, except any that an order of spins or orbitals brings, so the crystal may be unstable against one.", "The values with spin–orbit coupling rest on a further run, with no atom moved and the spins started along c. All the others leave it out.", "The hull is built from a list of measured and predicted phases of these elements, in the same method. Most of those were relaxed by a learned potential and then loosely by DFT, which in a few left the potential's cell as it was.", "The energies of the metals with a U, and of O₂, F₂ and Cl₂, each have a shift that is fitted to measured formation enthalpies.", "A label such as O1 counts that element's sites, in the structure's order.", "The formation energy is relative to bcc Na, Cr's fitted energy, Np's fitted energy and O₂'s fitted energy.", "Our list of phases has no other structure of this formula, so none was compared.", "The moments on neptunium are the spins alone, without the orbital moment, which opposes the spin and is usually as large or larger. The real moments on neptunium, and their order, may be quite different, or they may vanish.", "Neptunium has no stable isotope, so this crystal is radioactive.", "The formation energy isn't corrected for spin–orbit coupling.", "In our tests on oxides, the gap in r²SCAN with a U missed measured ones by 0.5 eV on average, and was about as often too wide as too narrow.", "With spin–orbit coupling a gap in r²SCAN+U is usually too narrow, so it needn't be nearer the real one than the gap without.", "r²SCAN+U can choose the wrong magnetic order, or give one to a crystal that really has none."], "structure": {"cell": {"a": 5.462, "b": 5.538, "c": 9.489, "beta": 124.94}, "sites": [["Na", "4e", 0.2419, 0.0337, 0.7494], ["Cr", "2a", 0, 0, 0], ["Np", "2d", 0.5, 0, 0.5], ["O", "4e", 0.1658, 0.2131, 0.46], ["O", "4e", 0.2484, 0.7073, 0.4598], ["O", "4e", 0.3247, 0.019, 0.2469]], "relaxed_in": "r²SCAN+U (U = 1 eV on Cr and 1 eV on Np)", "before_relaxation": {"source": "a calculated one from the Alexandria database", "space_group": "P2_1/c", "cell": {"a": 5.555, "b": 5.623, "c": 9.647, "beta": 125}, "sites": [["Na", "4e", 0.2429, 0.029, 0.7495], ["Cr", "2a", 0, 0, 0], ["Np", "2d", 0.5, 0, 0.5], ["O", "4e", 0.1723, 0.2132, 0.4615], ["O", "4e", 0.2492, 0.712, 0.4609], ["O", "4e", 0.3247, 0.0178, 0.2493]]}}, "values": {"formation_energy_eV_per_atom": -2.363, "energy_above_hull_meV_per_atom": 136, "band_gap_eV": 0.57, "gap_is_direct": true, "least_direct_gap_eV": 0.57, "density_g_per_cm3": 6.08, "volume_Å3_per_atom": 11.77, "magnetic_order": "ferromagnetic", "kind_of_order_is_decided_in_this_method": true, "net_moment_μB_per_formula_unit": 3.0, "band_gap_with_spin_orbit_eV": 0.39, "dimensions_of_bonding": 3, "is_polar": false, "nearest_neighbours_Å": {"Cr–O": 1.97, "Np–O": 2.02, "Na–O": 2.37}, "neighbours": {"Na": "10 O (8 at 2.37 to 2.74 and 2 at 3.10 to 3.13 Å) [2 more O at 3.31 to 3.32 Å]", "Cr": "6 O at 1.97 Å [CrO₆ octahedron]", "Np": "6 O at 2.02 Å [NpO₆ octahedron]", "O1": "1 Cr at 1.97 Å, 1 Np at 2.02 Å and 3 Na (1 at 2.39, 1 at 2.66 and 1 at 2.72 Å)", "O2": "1 Cr at 1.97 Å, 1 Np at 2.02 Å and 3 Na (1 at 2.39, 1 at 2.66 and 1 at 2.74 Å)", "O3": "1 Cr at 1.97 Å, 1 Np at 2.02 Å and 4 Na (2 at 2.37 to 2.52 and 2 at 3.10 to 3.13 Å)"}, "shortest_distances_of_other_pairs_Å": {"Na–Cr": 3.23, "Na–Np": 3.24, "Na–Na": 3.83, "Cr–Np": 3.89}, "lowest_mixture_of_other_formulas": [{"formula": "Na2CrO4", "space_group": "Cmcm", "share_of_atoms": 0.7, "formation_energy_eV_per_atom": -2.0, "structure_is_from": "the Materials Project"}, {"formula": "NpO2", "space_group": "Fm-3m", "share_of_atoms": 0.3, "formation_energy_eV_per_atom": -3.662, "structure_is_from": "the Materials Project"}], "energy_above_that_mixture_meV_per_atom": 136}, "notes_on_the_results": {"notes": ["Through its 10 O, Na shares faces with 2 Na, 2 Cr and 2 Np, edges with 4 Na, 2 Cr and 2 Np, and corners with 8 Na. Through its 6 O, Cr shares faces with 4 Na, edges with 4 Na, and corners with 6 Np. Through its 6 O, Np shares faces with 4 Na, edges with 4 Na, and corners with 6 Cr.", "Occupations of the d and f shells' natural orbitals, out of 1 for each spin, with U = 1 eV on Cr and 1 eV on Np: Cr, majority 0.95 × 3, 0.32 × 2 and minority 0.25 × 2, 0.10 × 3; Np, majority 0.40, 0.39, 0.38, 0.30, 0.29, 0.25, 0.00 and minority 0.35, 0.34 × 2, 0.19 × 2, 0.18, 0.00. These 5f orbitals are found without spin–orbit coupling, which would mix them, so the real states are combinations of them.", "The band gap is direct, at Γ. Both edges of the gap belong to the majority spin. The conduction bands are as low at the zone-boundary point k = (0.5, 0.5, −0.5), to within 0.01 eV. Here k is in the reciprocal axes of the conventional cell.", "Spin–orbit coupling changes the gap by at most a third, and on average narrows the direct gaps by under a third of the least one, so the bands are taken not to be inverted by it."]}, "run_times": {"relaxation_and_ground_state": ["The learned potential PET-OMat, first guess at the structure, which DFT may not use (20 atoms): 9 s on 4 vCPUs (Intel Xeon).", "r²SCAN+U single point, 2 runs (20 atoms): 26 s (60 k-points, light settings) and 89 s (36 k-points, spin-polarised) on 4 vCPUs (Intel Xeon).", "r²SCAN+U single point, 18 runs: from 10 s (20 atoms, 96 k-points, spin-polarised, light settings) to 3.6 min (80 atoms, 24 k-points, spin-polarised, light settings) on 16 vCPUs, summing to 16 min.", "r²SCAN+U single point (80 atoms, 48 k-points, spin-polarised): 7.8 min on 32 vCPUs (Intel Xeon).", "r²SCAN+U relaxation, 4 runs (spin-polarised): from 80 s (40 atoms, 36 k-points, 5 steps) to 21 min (80 atoms, 24 k-points, 5 steps) on 16 vCPUs, summing to 27 min.", "r²SCAN+U single point with band energies, 3 runs (20 atoms, spin-polarised): from 27 s (60 k-points, bands at 18 k-points) to 1.9 min (192 k-points, bands at 164 k-points) on 16 vCPUs, summing to 2.9 min.", "r²SCAN+U+SOC single point with band energies, 2 runs (20 atoms, 60 k-points): 4.8 min (bands at 18 k-points) and 11 min (with a search for the band edges over many further k-points) on 16 vCPUs (Intel Xeon).", "Together these used 21 vCPU-hours."]}}